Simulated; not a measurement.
{"title": "CCl₄ breaking its C–Cl bond, on bare β-Si₃N₄(10-10)", "sort": "an etchant's dissociation", "process": "chemical etching, by neutral molecules or atoms in a vacuum, with no ions, light or solvent", "equation": "the surface + CCl₄(g) → CCl₃ (near the surface, with no covalent bond to it) + Cl (on 1 Si), with the surface's N44–Si80 and N45–Si81 parted", "notation": "A star marks an atom that is bound to the rest of the solid, a dot a dangling bond, and (g) one molecule or atom in the gas.", "surface": "bare β-Si₃N₄(10-10).", "molecules": ["CCl₄, carbon tetrachloride"], "series": [{"series": "A molecule breaks one of its bonds on a bare surface (the surface: bare β-Si₃N₄(10-10))", "what_changes": "the etchant", "here": "CCl₄"}, {"series": "A molecule breaks one of its bonds on a bare surface (the etchant: CCl₄)", "what_changes": "the surface and its site", "here": "bare β-Si₃N₄(10-10)"}], "method": {"slab": "The slab was cut from the bulk crystal, with six planes of Si. Its lowest layers are held at the bulk's places, and their cut bonds are capped with H. Its top was annealed with the learned potential PET-MAD-S 1.6, and r²SCAN+rVV10 then chose among several forms. For this record DFT relaxed all but the 48 held atoms of the slab's 96 (Si₃₆N₄₈H₁₂), in a periodic cell of 11.56 by 11.56 Å at 98° (1.32 nm²) that is 25 Å high. The cell's sides and the held atoms' places were set beforehand, with our DFT code, another plane-wave PAW code.", "dft": "Plane-wave PAW DFT in VASP 6.6.1, with a cutoff of 500 eV, the Γ point alone, Gaussian smearing of 0.01 eV and a dipole correction. Each gas is one molecule in a box, at the same cutoff. The PAW datasets are VASP's C_GW_new, Cl_h, H_GW, N_GW_new and Si, whose projectors are applied in real space on slabs. Structures were converged on r²SCAN+rVV10's own forces, to 0.03 eV/Å unless a doubt says otherwise, by our optimiser, in which a learned potential only chooses the next point. Each energy is then a single point from a fresh start, with its total moment held at a whole number. Where a closed shell on a slab had orbitals that polarise easily, or a narrow gap, a start with opposed moments was tried too, and a triplet if that won, if the gap was narrow or, in r²SCAN+rVV10, if one atom had filled and empty levels close together. A molecule with a small gap was tried at other total moments. Other methods began from r²SCAN+rVV10's moments, and on a slab kept an open shell's total. The lowest state is given, and that search can miss a lower one. The values in HSE06-D3(BJ), rev-vdW-DF2 and RPBE are such single points on r²SCAN+rVV10's structures, and not those methods' own minima or saddles. RPBE has no dispersion term, so can put a state that dispersion binds, as it does a large adsorbed molecule, far too high. Short launches in RPBE start each run, seed its spins, and print the charges of r²SCAN+rVV10's orbitals, which they then hold still. Their energies and forces, of which VASP can warn, aren't used. HSE06's exact exchange is on VASP's coarser grid (PRECFOCK = Fast), which by an estimate puts about 1% of such cases off by 0.02 to 0.05 eV, or over 10% of a small value.", "search": "Paths were searched with the potential PET-MAD (PET-MAD-S 1.6, learned from r²SCAN without spin), with D3(BJ) added. From 4 choices of reacting atoms it relaxed 98 poses with the bonds half made, tried to climb from 7 of them to saddles, and drove the bonds from 10 other starts, and found 10 paths, repeats included. One of the lowest paths was then tried in DFT. A lower path, or another reaction altogether, may exist. Any barrier between the gas and the path's start wasn't searched for in DFT. Beside those counts, a second search from 24 new starts, with another learned potential, offered DFT two further paths. The lowest product was sought from poses of the whole gas, and then by 205 relaxations in another learned potential, with the fragments set down at random sites or as in like cases' products. DFT relaxed 3 of the forms that those searches gave. The times that are listed leave out those searches' runs on the potentials.", "zero_point_terms": "They are harmonic, from the vibrations of 11 atoms at and around the reacting bonds, with all the others held. DFT's are from central differences of 0.03 Å, which soften the turning of an X–H, so that a free H₂'s or HF's reads up to about 200i cm⁻¹. "}, "known_errors": ["This sort of step hasn't been checked against measurements. Where 17 saddles from the same search were set against experiments, mostly for small molecules on silicon and metals, r²SCAN+rVV10's energy from the gas was off by 0.38 eV on average (70% of their mean size), and too low in 16. These checks, and any counts of repeated searches, are from calculations in our DFT code, another code. The quickest 26 of 28 steps that were searched afresh in both codes had the same sort of outcome, though in one a search found only a part of the path. Their r²SCAN+rVV10 barriers and other energies differed by a mean 0.018 eV (under 2%), and by at most 0.05 eV but for two reaction energies (0.13 and 0.28 eV), whose searches probably found different products. The other 2 weren't compared.", "In a random 44 steps with a whole barrier, a harder search from another seed moved that by a mean 0.04 eV (3%), and lowered no highest saddle by over 0.05 eV, but in two it found only a barrier 0.3 or 0.5 eV (5 or 48%) higher. Of eight with a partial or stray path, it lowered one by 1.05 eV (75% of those barriers' mean). Of 11 with no barrier, it gave a saddle in one. ", "Energies are electronic ones, extrapolated to no smearing, with no zero-point, thermal or entropy terms and no spin–orbit coupling. They hold for this slab and coverage, and the slab's size wasn't varied for this case."], "doubts": ["Some of these results are doubtful; see the notes after them."], "reacting_bonds": {"mechanism_searched": "One C–Cl bond parts. The halves were drawn towards open atoms of the surface, but are free to end anywhere, or to part further.", "site_and_mechanism": "with Cl drawn to Si and C to N", "bonds_to_break": ["Cl98–C97"], "pairs_that_the_search_drew_together": ["Si79–Cl98", "N67–C97"]}, "outcome": "No barrier was found along this path. DFT followed it downhill to the reacted state. It starts 0.47 eV below the reactants apart, with the gas's nearest atom 3.8 Å from one of the surface's. The lowest product found with no other bond of the gas parted is CCl₃ (on 1 Si) + Cl (on 1 Si), with the surface's N44–Si80 and N45–Si81 and N47–Si83 parted, which leaves two unpaired electrons on the surface.", "values": [{"quantity": "barrier from the path's start to its end", "definition": "No saddle was found, in r²SCAN+rVV10. The other methods didn't test that.", "eV": {"r²SCAN+rVV10": 0.0}}, {"quantity": "reaction energy", "definition": "The energy of the path's end less that of the reactants apart. It's negative where the step releases energy. The product is the minimum in which this path ends, and may not be the lowest.", "eV": {"r²SCAN+rVV10": -2.38, "HSE06-D3(BJ)": -2.02, "rev-vdW-DF2": -2.08, "RPBE": -1.68}, "agreement": "The slab's 3 methods with dispersion agree on the sign, and span 0.36 eV, or 15% of r²SCAN+rVV10's value. RPBE, without dispersion, has the same sign as r²SCAN+rVV10.", "zero_point_term_to_add_eV": {"r²SCAN+rVV10": -0.01}}, {"quantity": "reaction energy to the lowest product found", "definition": "The energy of the same bond's splitting, to the lowest product of a separate search over sites and conformers, which a learned potential proposed and DFT relaxed. No path to that product was calculated. This case's series take this value. In it C97 is bonded to Cl100, Cl101, Cl99 and Si80; Cl98 is bonded to Si84. The lowest product also has N44–Si80 parted, which its energy includes.", "eV": {"r²SCAN+rVV10": -5.38, "HSE06-D3(BJ)": -4.92, "rev-vdW-DF2": -5.03, "RPBE": -4.31}, "agreement": "The slab's 3 methods with dispersion agree on the sign, and span 0.46 eV, or 9% of r²SCAN+rVV10's value. RPBE, without dispersion, has the same sign as r²SCAN+rVV10."}], "notes": ["HSE06-D3(BJ)'s values, and any that build on them, are less sure for the path's end, where r²SCAN+rVV10's gap is under 0.3 eV, since exact exchange on so few k-points can open a false gap."], "states": {"about": "All of these are r²SCAN+rVV10's, unless a key names another method. An atom's number is its place in the cell, and a bonded neighbour is any atom within about 1.3 times the sum of the covalent radii, which at a saddle can be a mere contact. Energies count from the surface before the step, with any arriving gas far away. An atom's moment is that within its Voronoi cell. A slab's gap and edges are those of the whole thin slab at its k-points, surface states and underside included, so they aren't the material's own. Where a molecule has no bound empty level, its LUMO is a state of its box. The dipole is the whole cell's, and is positive where its positive end is on top. Bader's charges are from VASP's smooth valence density, in basins that critic2 found, and in tests lay up to 0.23 e from those of our DFT code (about 6% of Si's, and 10% of H's). ", "in_order": [{"state": "the surface before the step", "is": "a minimum", "bonded_neighbours_Å": {"N67": "Si79 1.65, Si80 1.69, Si49 1.80", "Si79": "N65 1.63, N69 1.65, N67 1.65"}, "bader_charges_e": {"N67": -2.3, "Si79": 2.99}, "gap_eV": {"r²SCAN+rVV10": 1.86, "HSE06-D3(BJ)": 2.74}, "band_edges_from_the_vacuum_eV": {"r²SCAN+rVV10": {"highest_filled": -5.13, "lowest_empty": -3.27}, "HSE06-D3(BJ)": {"highest_filled": -5.7, "lowest_empty": -2.96}}, "dipole_e_Å": -0.93}, {"state": "the arriving gas", "is": "a molecule of CCl₄", "lengths_Å": {"Cl98–C97": 1.77}, "bonded_neighbours_Å": {"C97": "Cl101 1.77, Cl100 1.77, Cl98 1.77, Cl99 1.77", "Cl98": "C97 1.77"}, "bader_charges_e": {"C97": 0.5, "Cl98": -0.12}, "homo_lumo_gap_eV": {"r²SCAN+rVV10": 5.34, "HSE06-D3(BJ)": 6.58}}, {"state": "the path's start", "is": "no minimum, but the point from which DFT's free relaxation began, as the potential's search placed it", "energy_eV": -0.47, "lengths_Å": {"Cl98–C97": 1.79, "Si79–Cl98": 3.91, "N67–C97": 4.01}}, {"state": "the path's end", "is": "a minimum", "energy_eV": -2.38, "lengths_Å": {"Cl98–C97": 3.75, "Si79–Cl98": 2.03, "N67–C97": 4.43}, "bonded_neighbours_Å": {"N67": "Si80 1.65, Si79 1.73, Si49 1.79", "Si79": "N65 1.69, N69 1.73, N67 1.73, Cl98 2.03", "C97": "Cl99 1.71, Cl100 1.71, Cl101 1.71", "Cl98": "Si79 2.03"}, "bader_charges_e": {"N67": -2.29, "Si79": 3.07, "C97": 0.34, "Cl98": -0.76, "sum over the atoms from the gas": -0.77}, "moments_muB": {"cell": 0.0, "C97": 0.68, "N75": -0.28, "N73": -0.28, "N78": -0.14}, "gap_eV": {"r²SCAN+rVV10": 0.24, "HSE06-D3(BJ)": 0.86}, "dipole_e_Å": -0.9, "other_bonds_since_the_reactants": "N44–Si80 and N45–Si81 parted"}]}, "structures": {"about": "Positions in Å of the reacting groups and the atoms that hold them, with the vacuum along +z. The minima and saddles are r²SCAN+rVV10's. The slab is periodic in its plane, so two bonded atoms may be printed a cell apart.", "the path's start": "Si49 4.00 10.17 11.40; N65 0.35 8.13 12.02; N67 3.03 9.01 12.36; N69 0.87 10.89 12.36; Si79 1.41 9.33 12.35; Si80 3.71 7.55 11.84; C97 3.45 9.41 16.33; Cl98 2.28 8.11 15.96; Cl99 2.86 10.93 15.64; Cl100 5.02 9.01 15.62; Cl101 3.60 9.56 18.09", "the path's end": "Si49 3.92 10.06 11.35; N65 0.31 8.08 12.06; N67 2.95 8.93 12.33; N69 0.81 10.80 12.34; Si79 1.31 9.22 12.82; Si80 3.53 7.40 12.19; C97 4.36 10.47 16.24; Cl98 1.19 9.05 14.84; Cl99 3.55 11.75 15.47; Cl100 5.32 9.45 15.26; Cl101 3.59 9.75 17.60"}, "notes_on_the_results": {"doubts": ["This is the cleaved face, on which half of the threefold Si atoms have sunk towards a fourth N. It has states in the gap.", "By the path's end, N44–Si80 and N45–Si81 parted too. The search didn't ask for that, and the energies include it."]}, "run_times": ["search for the step's paths with the learned potential PET-MAD and D3(BJ) (101 atoms): 2,446 s on 16 vCPUs (AMD EPYC).", "starts for a second search with the learned potential PET-MAD and D3(BJ) (101 atoms): 289 s on 8 vCPUs (AMD EPYC).", "searches for saddles and their ends with a learned potential, and not DFT (101 atoms): 139 s on one shared H100.", "single points on a second search's paths with the learned potential PET-MAD and D3(BJ) (101 atoms): 77 s on 4 vCPUs (Intel Xeon).", "r²SCAN+rVV10 relaxation in VASP, with the learned potential PET-MAD choosing the steps, 7 runs (96 to 101 atoms): 268 to 6,661 s each on 32 vCPUs (AMD EPYC, Intel Xeon).", "r²SCAN+rVV10 single point in VASP, after a rough start in RPBE, 11 runs (96 to 101 atoms): 209 to 3,375 s each on 32 vCPUs (AMD EPYC, Intel Xeon).", "r²SCAN+rVV10 relaxation of a molecule in VASP, with the learned potential PET-MAD choosing the steps (5 atoms): 135 s on 8 vCPUs (AMD EPYC).", "r²SCAN+rVV10 single point of a molecule in VASP, after a rough start in RPBE (5 atoms): 155 s on 8 vCPUs (AMD EPYC).", "r²SCAN+rVV10 search for saddles and their ends in VASP, with the learned potential PET-MAD choosing the steps, 2 runs (101 atoms): 5,372 to 14,134 s each on 32 vCPUs (Intel Xeon).", "rev-vdW-DF2 single point in VASP, after a rough start in RPBE, 3 runs (96 to 101 atoms): 180 to 480 s each on 16 vCPUs (AMD EPYC).", "RPBE single point in VASP, after a rough start in RPBE, 3 runs (96 to 101 atoms): 145 to 692 s each on 16 vCPUs (AMD EPYC, Intel Xeon).", "HSE06-D3(BJ) single point in VASP, after a rough start in RPBE, 3 runs (96 to 101 atoms): 385 to 2,109 s each on 32 vCPUs (AMD EPYC).", "rev-vdW-DF2 single point of a molecule in VASP, after a rough start in RPBE (5 atoms): 35 s on 8 vCPUs (AMD EPYC).", "RPBE single point of a molecule in VASP, after a rough start in RPBE (5 atoms): 22 s on 8 vCPUs (AMD EPYC).", "HSE06-D3(BJ) single point of a molecule in VASP, after a rough start in RPBE (5 atoms): 29 s on 8 vCPUs (AMD EPYC).", "r²SCAN+rVV10 force constants by finite differences in VASP, 2 runs (96 to 101 atoms): 1,872 to 5,264 s each on 32 vCPUs (AMD EPYC, Intel Xeon).", "r²SCAN+rVV10 force constants by finite differences in VASP (5 atoms): 765 s on 8 vCPUs (AMD EPYC)."]}